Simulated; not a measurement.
{"formula": "RbBaAlTe3", "space_group": "Cmcm", "property": "Bader charges", "method": {"name": "r²SCAN+rVV10, with Bader's analysis of the density", "program": "our DFT code", "known_error": "In our tests on over 100 crystals, our DFT code's and VASP's mean charges of an element differed by 0.01 e in the median, and by about 0.3 e at most, in perchlorates, where our DFT code's match a calculation with all the electrons."}, "notes": ["A Bader charge is not an oxidation state: in a salt it's usually smaller, and in an alloy it also counts how the atoms share the space.", "Our own script averages the atoms' charges, and gives any maximum of the density on a bond between two like atoms of a non-metal or metalloid to those atoms.", "The values leave out spin–orbit coupling.", "The remaining notes are on the crystal's structure and ground state.", "The gap in r²SCAN+rVV10 is typically 20 to 30% too narrow, by our tests."], "structure": {"cell": {"a": 4.592, "b": 15.695, "c": 13.455}, "sites": [["Rb", "4c", 0, 0.2648, 0.25], ["Ba", "4a", 0, 0, 0], ["Al", "4c", 0, 0.5558, 0.25], ["Te", "4c", 0, 0.9505, 0.25], ["Te", "8f", 0, 0.3552, 0.589]], "relaxed_in": "r²SCAN+rVV10", "starting_structure": "a calculated one from the Open Quantum Materials Database"}, "values": {"mean_charges_e": {"Rb": 0.8, "Ba": 1.41, "Al": 1.88, "Te": -1.36}, "mean_basin_volumes_Å3": {"Rb": 30.8, "Ba": 29.3, "Al": 9.7, "Te": 57.5}}, "ground_state": {"method": "r²SCAN+rVV10", "program": "our DFT code", "energy_above_hull_meV_per_atom": 76, "magnetic_order": "none"}, "run_times": {"this_property": ["Our DFT code, r²SCAN+rVV10 single point with Bader charges (12 atoms, 96 k-points): 80 s on 4 vCPUs (Intel Xeon)."]}}